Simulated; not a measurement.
{"formula": "Na4TiO4", "space_group": "P-1", "property": "elastic stiffness", "method": {"name": "r²SCAN, from the stresses under strains of about 1% with the atoms relaxed, at 0 K", "program": "dft", "known_error": "In our tests of r²SCAN on semiconductors and insulators without moments, the bulk modulus was typically 6% from the measured one (167 crystals), and the shear modulus 4%, mostly too high (57)."}, "notes": ["The constants are the independent ones, in Voigt's notation, with x along a and y in the plane of a and b.", "The first three moduli are a polycrystal's, as Hill's means of Reuss's and Voigt's bounds, and they give the sound speeds and the Debye temperature. The hydrostatic bulk modulus is a single crystal's, in the limit of zero pressure. The minimum conductivity is Cahill's estimate of what vibrations alone would carry in the same solid fully disordered, at high temperature, and isn't the crystal's.", "An elastically stable crystal can still have unstable vibrations.", "The remaining notes are on the crystal's structure and ground state.", "In a wide-gap oxide of Ti, V, Nb, Ta, Mo or W, the gap in r²SCAN is typically 0 to 15% below the measured edge of absorption, by our tests."], "caution": "The crystal's structure or ground state is in some doubt; see the notes after the results.", "structure": {"cell": {"a": 5.728, "b": 5.74, "c": 8.65, "alpha": 81.75, "beta": 71.49, "gamma": 68.33}, "sites": [["Na", "2i", 0.0207, 0.266, 0.4351], ["Na", "2i", 0.1098, 0.7266, 0.1845], ["Na", "2i", 0.2583, 0.2424, 0.0114], ["Na", "2i", 0.4444, 0.2428, 0.6013], ["Ti", "2i", 0.342, 0.72, 0.7579], ["O", "2i", 0.1358, 0.5259, 0.8046], ["O", "2i", 0.2055, 0.9759, 0.6232], ["O", "2i", 0.3336, 0.4719, 0.3643], ["O", "2i", 0.3501, 0.842, 0.9374]], "relaxed_in": "r²SCAN", "starting_structure": "a calculated one from the Materials Project"}, "values": {"bulk_modulus_GPa": 58.2, "shear_modulus_GPa": 29.3, "young_modulus_GPa": 75.3, "poisson_ratio": 0.28, "elastically_stable": true, "elastic_constants_GPa": {"C11": 105, "C12": 33.6, "C13": 40.5, "C22": 107, "C23": 35.3, "C33": 96.9, "C44": 25.0, "C55": 28.5, "C66": 31.5, "C14": 1.8, "C15": 7.8, "C16": -2.3, "C24": 8.3, "C25": 0.3, "C26": 3.0, "C34": 3.0, "C35": -9.1, "C36": 2.6, "C45": 2.4, "C46": -0.8, "C56": 0.4}, "density_g_per_cm3": 2.7, "hydrostatic_bulk_modulus_GPa": 57.7, "bulk_modulus_bounds_GPa": [57.7, 58.7], "shear_modulus_bounds_GPa": [28.3, 30.3], "universal_anisotropy_index": 0.38, "bulk_over_shear_modulus": 1.99, "young_moduli_along_x_y_z_GPa": [79.3, 88.3, 70.9], "linear_compressibilities_along_x_y_z_per_TPa": [5.24, 5.9, 6.17], "longitudinal_sound_speed_km_per_s": 6.0, "transverse_sound_speed_km_per_s": 3.29, "mean_sound_speed_km_per_s": 3.67, "debye_temperature_K": 454, "minimum_lattice_thermal_conductivity_W_per_m_K": 1.2}, "ground_state": {"method": "r²SCAN", "program": "dft", "energy_above_hull_meV_per_atom": 0, "magnetic_order": "none"}, "notes_on_the_results": {"notes": ["The remaining notes are on the crystal's structure and ground state.", "Learned potentials relaxed some other structures of this formula and put them higher, and DFT didn't calculate them, so one may still be lower."]}, "run_times": {"this_property": ["r²SCAN relaxation in a fixed cell for the elastic constants, 13 runs (18 atoms, 75 k-points): from 10 s (2 steps) to 23 s (5 steps) on 16 vCPUs (AMD EPYC), summing to 3.9 min."]}}